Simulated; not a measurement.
{"formula": "FeF2", "space_group": "P4_2/mnm", "property": "the elastic constants, and the bulk, shear and Young's moduli", "method": {"name": "small strains, starting from the crystal as relaxed in vdW-DF2", "program": "VASP 6.6.1", "run_in": "vdW-DF2", "as_run": ["VASP strained the relaxed crystal, in vdW-DF2."], "in_general": "The cell is strained slightly along each independent direction, its atoms are relaxed, and the elastic constants are read from the stresses, in the ground state's own method and magnetic order. The moduli are Hill's means for a dense polycrystal at 0 K. They say how a perfect crystal gives at first, and nothing of when it yields or breaks. Our DFT code, VASP or ABINIT gives the forces and stresses, and our own scripts fit the constants to them. Outside our DFT code they also relax the atoms, and they correct VASP's stress for its cutoff."}, "notes": ["VASP strained the relaxed crystal, in vdW-DF2."], "structure": {"cell": {"a": 4.772, "c": 3.413}, "sites": [["Fe", "2a", 0, 0, 0], ["F", "4f", 0.2978, 0.2978, 0]], "relaxed_in": "vdW-DF2", "starting_structure": "a measured one from the Crystallography Open Database"}, "values": {"bulk_modulus_in_GPa": 93, "shear_modulus_in_GPa": 31, "Young's_modulus_in_GPa": 83}, "notes_on_the_results": {"notes": ["Elastic constants in GPa (atoms relaxed under strains of about 1%, x along a and y in the plane of a and b): C₁₁ = 111, C₁₂ = 85.6, C₁₃ = 74.5, C₃₃ = 148, C₄₄ = 31.3, C₆₆ = 67.7.", "A polycrystal, by Hill's mean: bulk modulus 92.8 GPa, shear modulus 30.8 GPa, Young's modulus 83.1 GPa, Poisson's ratio 0.35."]}, "run_times": {"this_calculation": ["The learned potential PET-OMat, finite-difference Hessian to precondition DFT's relaxation, 5 runs (6 atoms): 7 to 9 s each on 4 vCPUs (AMD EPYC), summing to 40 s.", "VASP, vdW-DF2 relaxation in a fixed cell for the elastic constants, 5 runs (6 atoms, 648 k-points, spin-polarised): from 1.8 min (2 steps) to 8.7 min (3 steps) on 16 vCPUs (AMD EPYC), summing to 25 min.", "Together these used 6.8 vCPU-hours."]}}